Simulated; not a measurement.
{"formula": "MnRh6Ir", "space_group": "P4/mmm", "property": "electric field gradients and quadrupole couplings", "method": {"name": "r²SCAN", "program": "dft", "known_error": "These runs use the DFT code's usual PAW data, as the ground state did."}, "notes": ["The gradients are for atoms at rest. Vzz is the tensor's principal value of largest size. A coupling is the size of eQVzz/h, for the isotope's tabulated quadrupole moment Q (Stone, IAEA, INDC(NDS)-0833, 2021). A site's number counts its element's sites in the structure's order.", "Spin–orbit coupling is left out, which can move the gradients at and beside Ir. In our tests it moved some heavy elements' by next to nothing, and Bi's in Bi₂Se₃ by over half.", "The remaining notes are on the crystal's structure and ground state.", "r²SCAN can give a metal moments that are too large, or that the real one lacks, and can choose the wrong order."], "caution": "Some of these results are doubtful; see the notes after them.", "values": {"sites": {"Mn": {"Vzz_1e21_V_per_m2": -0.64, "asymmetry": 0.81, "isotope": "55Mn", "quadrupole_coupling_size_MHz": 5.08, "highest_NQR_line_MHz": 1.39}, "Rh1": {"Vzz_1e21_V_per_m2": 2.74, "asymmetry": 0.7}, "Rh2": {"Vzz_1e21_V_per_m2": -1.37, "asymmetry": 0.16}, "Ir": {"Vzz_1e21_V_per_m2": 5.34, "asymmetry": 0.28, "Vzz_axis": "along c", "isotope": "191Ir", "quadrupole_coupling_size_MHz": 105, "highest_NQR_line_MHz": 53.4}}}, "structure": {"cell": {"a": 5.379, "c": 3.814}, "sites": [["Mn", "1a", 0, 0, 0], ["Rh", "2f", 0, 0.5, 0], ["Rh", "4k", 0.2517, 0.2517, 0.5], ["Ir", "1c", 0.5, 0.5, 0]], "relaxed_in": "r²SCAN", "starting_structure": "a calculated one from the Alexandria database"}, "ground_state": {"method": "r²SCAN", "program": "dft", "energy_above_hull_meV_per_atom": 10, "magnetic_order": "antiferromagnetic"}, "notes_on_the_results": {"notes": ["By Löwdin's projections in the DFT code, Ir's d orbitals hold 7.80 electrons, and dxy + dx²−y² − (dxz + dyz)/2 − dz² is +0.04, with z along the axis of Vzz. These counts move charge from anions to cations, so they compare only between sites with like neighbours, and to about 0.03 electron. A positive imbalance makes Vzz more positive, but uneven p orbitals, which aren't counted, often outweigh it.", "The gradient at Ir is less sure than the known error says.", "At Mn, Rh1 and Rh2, a coarser mesh of k-points may change the gradient by up to a quarter, or by 0.04 × 10²¹ V/m² where it is small.", "The gradients are those of the magnetic state, whose order, uneven filling of the orbitals or slight distortion can give a site a gradient or an asymmetry that the structure's symmetry forbids. Where it makes a site's atoms differ, the largest is given. Vzz runs from +1.63 to +2.74 at Rh1. An NQR line leaves out the hyperfine field of that order, which would split it.", "Where the asymmetry is near 1, Vzz's sign and axis say little."]}, "run_times": {"this_property": ["r²SCAN single point with electric field gradients (16 atoms, 840 k-points, spin-polarised): 2.4 min on 16 vCPUs (Intel Xeon).", "r²SCAN single point with electric field gradients on a coarser k-mesh as a check (16 atoms, 420 k-points, spin-polarised): 96 s on 16 vCPUs (Intel Xeon).", "r²SCAN single point (16 atoms, 420 k-points, spin-polarised): 63 s on 16 vCPUs (AMD EPYC).", "Together these used 81 vCPU-minutes."]}}